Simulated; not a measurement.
{"material": "amorphous SiO₂/largely crystalline HfO₂ with an oxide layer of 50% Ba and 50% P", "family": "dipole layers between amorphous silica and largely crystalline hafnia", "design": {"dopant": "P", "codopant": "Ba", "share": 50}, "added_cations_1e14_per_cm2": {"Ba": 3.63, "P": 3.63}, "method": "Learned potentials made this structure. NEP89 quenched the two films, and PET-MAD relaxed them, and then, with every mass set to 25 u, melted the middle of the stack at 5000 K, held it at 3200 K for 4.5 ps, cooled it to 1400 K in 9 ps and then to 100 K, and relaxed it. r²SCAN at 500 eV (PAW, Γ point, dipole correction) then relaxed it for up to 12 steps, towards 0.12 eV/Å. Atoms tagged 0 stayed where the potentials put them, and those tagged 2 moved as one body. The undoped stacks' and crystalline oxides' values were calculated beforehand in the DFT code, with the same PAW files. A threshold shift is the vacuum step of a blank, which is the same stack with a layer of HfO₂, less this stack's. In trials with P alone, no chain of bonds joined the silica to the hafnia in 3 of 16 cells. The shift of such a cell is that of two separate faces with the oxide between them, and not of a bonded gate stack.", "check_against_measurements": "This method missed its check: for six elements, differences between mean shifts were 0.32 V off, where 0.25 was allowed and predicting no change gives 0.44. That supports a large change's direction, and not its size. The other quantities are unchecked. No measured shift was compared for Ba. No measured shift was compared for P.", "limits": "There is no silicon channel, gate metal or fixed charge, and the layer was put at the interface by hand. The potentials have no explicit long-range electrostatics. PET-MAD's energies favour large dipoles more than r²SCAN's do, so it probably exaggerates differences between layers. The slab's free faces can set its gap. The melt's height is fixed by an assumed volume for each oxide, which the added thickness mostly repeats.", "note": "This is one small glass. Its step scatters from glass to glass by 0.6 to 1.2 V, depending on the layer, so only the mean of many is a prediction. A state's shares are as the DFT code divides it among the atoms, and another division would give other shares.", "zero_of_the_shifts": "The blank only adds HfO₂ to HfO₂, which should shift nothing, yet its vacuum step lies 0.26 ± 0.05 V from that of the stack with no layer, for an unknown cause. So the zero of these shifts is unsure by about that much, and those from the blank were mostly more negative than the measured ones.", "threshold_shift_of_all_cells_V": {"mean": -0.84, "standard_error": 0.082, "cells": 128, "mean_from_the_stack_with_no_layer": -0.575}, "r2SCAN": {"vacuum_step_hafnia_less_silica_eV": 0.382, "slab_gap_eV": 3.378, "highest_filled_state_shares": {"Si": 0.0, "O": 0.94, "Hf": 0.05, "Ba": 0.0, "P": 0.0}, "lowest_empty_state_shares": {"Si": 0.24, "O": 0.72, "Hf": 0.01, "Ba": 0.03, "P": 0.0}, "threshold_shift_V": -1.89, "largest_force_left_eV_per_angstrom": 0.32, "dopants": {"Ba": {"effective_coordination_number": 5.71, "oxygen_bond_angstrom": 2.719, "share_of_its_oxygens_on_Si": 0.35, "share_of_its_oxygens_on_Hf": 0.39}, "P": {"effective_coordination_number": 3.91, "oxygen_bond_angstrom": 1.54, "share_of_its_oxygens_on_Si": 0.19, "share_of_its_oxygens_on_Hf": 0.44}}, "Si_O_Si_bridges": 46, "oxygens_on_one_Si": 5, "O_O_bonds": 0}, "structure_from_the_learned_potentials": {"cell_angstrom": [10.5, 10.5, 30.0], "elements": "Si O O O O O O Si O Si O O Si O Si Si O O O O O O O Si O Si Si Si O Si O O Si O Si O O O Si Si O O O O O O Si Si O O O O O O Si Si O O O O O Si Si O O O O Si O Si O Si O Hf Hf O Hf Hf Hf O O Hf Hf O O Hf Hf O Hf O O O O O O O Hf O Hf Hf O O O Hf O O O O O O Hf O O Hf O O O Hf O O O Hf O O O Hf O Hf O O O O O O O Hf Hf O Hf Hf O O O O Ba O O Ba O Ba O Ba O O O P P O O O P O O O P O", "tags": "0001010101010001011001101010100111000001011010011110001100101100101111101222212122212212112121222111122122112211111112222221122111212121122121111111111111111111111111", "positions_angstrom": [[4.192, 7.309, 6.224], [10.113, 2.678, 6.9], [5.676, 0.878, 5.102], [3.637, 4.886, 12.056], [7.445, 2.252, 6.608], [4.028, 7.482, 12.409], [2.158, 2.069, 6.379], [6.919, 7.548, 12.716], [2.629, 6.923, 5.997], [1.609, 2.264, 12.382], [1.363, 6.406, 8.325], [2.243, 6.747, 10.707], [7.486, 5.762, 8.559], [6.693, 7.176, 8.446], [5.198, 10.013, 5.922], [8.344, 0.319, 9.748], [8.448, 8.192, 6.358], [7.47, 5.083, 10.007], [8.623, 4.289, 12.101], [10.499, 6.681, 5.957], [5.989, 3.708, 5.235], [3.846, 3.052, 10.168], [10.294, 7.465, 10.514], [3.377, 1.341, 7.175], [0.114, 8.993, 12.577], [1.363, 6.176, 6.697], [10.001, 0.04, 12.478], [5.959, 2.256, 5.985], [6.691, 8.752, 11.707], [1.162, 3.162, 7.061], [6.44, 9.789, 6.943], [6.564, 6.029, 12.256], [0.863, 6.347, 9.884], [9.503, 0.204, 10.92], [8.837, 1.728, 7.205], [5.156, 6.067, 5.865], [8.263, 9.516, 8.761], [6.666, 4.734, 7.605], [5.213, 7.354, 9.062], [10.218, 4.685, 11.969], [4.788, 8.552, 5.318], [5.902, 3.576, 11.759], [4.717, 6.216, 10.089], [4.737, 2.256, 7.085], [6.865, 0.435, 10.368], [1.644, 3.34, 8.616], [6.424, 5.077, 6.011], [5.78, 9.843, 10.916], [8.838, 0.462, 13.477], [3.214, 2.521, 12.666], [0.626, 3.521, 12.622], [8.926, 6.031, 7.875], [8.643, 1.626, 8.813], [3.774, 10.405, 6.591], [4.249, 3.422, 11.708], [7.12, 4.688, 11.54], [4.245, 7.67, 7.822], [7.83, 5.786, 5.51], [5.079, 8.816, 9.809], [1.404, 4.589, 6.374], [0.059, 6.114, 12.703], [9.976, 7.543, 12.161], [8.938, 6.659, 6.365], [8.978, 0.225, 6.593], [0.884, 0.883, 12.892], [2.813, 1.052, 8.672], [0.235, 4.933, 10.416], [2.5, 2.383, 9.574], [1.582, 1.866, 10.782], [3.676, 6.3, 11.344], [7.146, 8.172, 17.51], [8.029, 9.513, 7.151], [9.446, 10.08, 16.216], [9.559, 1.551, 24.471], [4.311, 9.384, 23.37], [0.812, 7.945, 24.894], [6.06, 1.549, 24.471], [0.587, 6.368, 18.222], [9.559, 6.8, 24.47], [2.598, 10.387, 19.371], [2.561, 8.268, 23.077], [7.809, 9.387, 23.373], [2.56, 6.797, 24.467], [0.757, 4.345, 21.28], [0.807, 5.504, 24.836], [0.81, 4.134, 23.368], [9.42, 5.876, 20.789], [7.805, 5.507, 24.843], [2.922, 1.07, 20.847], [9.418, 7.207, 19.151], [7.811, 2.699, 24.897], [1.75, 8.011, 18.328], [6.06, 3.02, 23.082], [0.616, 2.426, 17.614], [7.811, 7.948, 24.898], [4.309, 7.945, 24.896], [7.808, 4.137, 23.371], [4.642, 8.338, 17.504], [5.842, 6.278, 20.81], [6.097, 10.389, 20.674], [7.823, 9.535, 21.308], [2.56, 3.017, 23.076], [4.308, 2.696, 24.896], [8.677, 1.057, 15.375], [7.805, 0.258, 24.846], [9.548, 0.298, 22.886], [4.183, 9.676, 21.274], [6.153, 5.062, 19.298], [0.812, 2.696, 24.895], [2.555, 0.293, 22.885], [2.25, 8.439, 20.218], [3.717, 6.908, 20.582], [0.441, 1.605, 20.62], [0.725, 3.192, 19.519], [2.645, 2.929, 20.086], [1.034, 6.699, 20.485], [9.556, 10.1, 18.955], [0.81, 9.384, 23.369], [9.559, 8.272, 23.082], [6.055, 0.297, 22.886], [0.807, 0.255, 24.838], [4.31, 4.135, 23.369], [2.556, 5.543, 22.884], [6.034, 10.2, 18.582], [2.074, 4.966, 18.737], [6.06, 6.797, 24.47], [6.054, 5.546, 22.884], [2.652, 5.174, 20.694], [4.92, 1.636, 20.645], [4.552, 1.96, 16.952], [4.31, 0.254, 24.841], [7.591, 1.441, 20.524], [6.061, 8.27, 23.082], [0.799, 9.446, 21.263], [9.548, 5.547, 22.885], [6.352, 3.146, 20.27], [9.406, 0.288, 20.74], [9.56, 3.021, 23.082], [2.56, 1.548, 24.468], [9.108, 8.688, 17.697], [4.31, 5.503, 24.84], [5.933, 8.124, 19.731], [7.816, 4.135, 21.248], [7.72, 6.747, 21.147], [2.539, 9.608, 11.082], [6.653, 2.646, 18.269], [8.523, 7.571, 12.854], [7.834, 5.321, 17.293], [6.876, 1.38, 16.103], [2.934, 10.212, 16.828], [0.506, 4.719, 16.527], [3.508, 4.494, 16.436], [6.087, 3.772, 16.132], [9.803, 4.69, 19.111], [4.566, 4.423, 21.242], [4.354, 7.632, 14.041], [5.871, 8.685, 18.284], [9.636, 2.783, 15.646], [4.606, 0.09, 11.64], [1.674, 2.777, 15.373], [0.531, 3.206, 16.266], [10.037, 7.236, 16.718], [5.962, 7.802, 14.017], [3.672, 8.888, 14.442], [5.991, 2.428, 16.882], [4.026, 6.34, 14.698]]}, "structure_after_r2SCAN": {"cell_angstrom": [10.5, 10.5, 30.0], "elements": "Si O O O O O O Si O Si O O Si O Si Si O O O O O O O Si O Si Si Si O Si O O Si O Si O O O Si Si O O O O O O Si Si O O O O O O Si Si O O O O O Si Si O O O O Si O Si O Si O Hf Hf O Hf Hf Hf O O Hf Hf O O Hf Hf O Hf O O O O O O O Hf O Hf Hf O O O Hf O O O O O O Hf O O Hf O O O Hf O O O Hf O O O Hf O Hf O O O O O O O Hf Hf O Hf Hf O O O O Ba O O Ba O Ba O Ba O O O P P O O O P O O O P O", "tags": "0001010101010001011001101010100111000001011010011110001100101100101111101222212122212212112121222111122122112211111112222221122111212121122121111111111111111111111111", "positions_angstrom": [[4.192, 7.309, 6.224], [10.113, 2.678, 6.9], [5.676, 0.878, 5.102], [3.667, 4.791, 11.962], [7.445, 2.252, 6.608], [4.16, 7.366, 12.249], [2.158, 2.069, 6.379], [7.037, 7.45, 12.663], [2.629, 6.923, 5.997], [1.733, 2.224, 12.694], [1.363, 6.406, 8.325], [2.233, 6.695, 10.698], [7.486, 5.762, 8.559], [6.693, 7.176, 8.446], [5.198, 10.013, 5.922], [8.417, 0.304, 9.739], [8.448, 8.192, 6.358], [7.518, 5.082, 9.997], [8.684, 4.192, 12.05], [10.499, 6.681, 5.957], [5.989, 3.708, 5.235], [3.911, 3.003, 10.085], [10.234, 7.352, 10.494], [3.377, 1.341, 7.175], [0.183, 8.884, 12.492], [1.363, 6.176, 6.697], [10.114, -0.067, 12.32], [5.959, 2.256, 5.985], [6.942, 8.516, 11.48], [1.162, 3.162, 7.061], [6.44, 9.789, 6.943], [6.651, 5.92, 12.29], [0.854, 6.296, 9.877], [9.682, 0.127, 10.756], [8.837, 1.728, 7.205], [5.156, 6.067, 5.865], [8.263, 9.516, 8.761], [6.666, 4.734, 7.605], [5.213, 7.354, 9.062], [10.28, 4.59, 11.923], [4.788, 8.552, 5.318], [5.974, 3.508, 11.685], [4.711, 6.142, 9.984], [4.737, 2.256, 7.085], [6.977, 0.39, 10.435], [1.644, 3.34, 8.616], [6.424, 5.077, 6.011], [5.963, 9.717, 10.953], [8.848, 0.327, 13.196], [3.43, 2.423, 12.655], [0.659, 3.462, 12.608], [8.926, 6.031, 7.875], [8.643, 1.626, 8.813], [3.774, 10.405, 6.591], [4.329, 3.335, 11.625], [7.189, 4.608, 11.514], [4.245, 7.67, 7.822], [7.83, 5.786, 5.51], [5.12, 8.808, 9.824], [1.404, 4.589, 6.374], [0.123, 6.017, 12.664], [10.016, 7.439, 12.156], [8.938, 6.659, 6.365], [8.978, 0.225, 6.593], [0.947, 0.729, 12.833], [2.813, 1.052, 8.672], [0.27, 4.854, 10.368], [2.483, 2.364, 9.623], [1.716, 1.912, 10.938], [3.679, 6.196, 11.24], [7.696, 7.433, 16.99], [8.029, 9.513, 7.151], [9.523, 9.578, 15.732], [10.186, 0.953, 23.986], [4.939, 8.786, 22.885], [1.44, 7.348, 24.409], [6.687, 0.951, 23.986], [1.248, 5.962, 17.818], [10.186, 6.202, 23.984], [3.17, 9.867, 19.047], [3.188, 7.67, 22.592], [8.436, 8.789, 22.888], [3.188, 6.199, 23.982], [1.364, 3.763, 20.766], [1.434, 4.907, 24.351], [1.438, 3.536, 22.883], [10.015, 5.262, 20.309], [8.432, 4.909, 24.358], [3.621, 0.569, 20.449], [9.985, 6.617, 18.626], [8.438, 2.102, 24.412], [2.536, 7.466, 17.977], [6.688, 2.422, 22.596], [1.436, 1.966, 16.926], [8.439, 7.351, 24.412], [4.937, 7.348, 24.41], [8.436, 3.539, 22.886], [5.232, 7.982, 16.965], [6.457, 5.704, 20.345], [6.768, 9.802, 20.184], [8.456, 8.927, 20.802], [3.188, 2.419, 22.591], [4.935, 2.098, 24.41], [8.801, 0.667, 15.121], [8.433, -0.34, 24.36], [10.176, -0.3, 22.401], [4.825, 9.064, 20.79], [6.799, 4.47, 18.859], [1.44, 2.098, 24.41], [3.183, -0.305, 22.4], [2.944, 7.896, 19.867], [4.342, 6.303, 20.158], [0.879, 1.108, 20.017], [1.342, 2.657, 18.976], [3.232, 2.368, 19.625], [1.639, 6.151, 20.025], [10.28, 9.494, 18.409], [1.438, 8.786, 22.884], [10.186, 7.674, 22.597], [6.683, -0.301, 22.4], [1.434, -0.343, 24.353], [4.937, 3.537, 22.883], [3.184, 4.945, 22.399], [6.878, 9.576, 18.091], [2.662, 4.444, 18.242], [6.688, 6.2, 23.985], [6.682, 4.948, 22.398], [3.265, 4.588, 20.227], [5.562, 1.049, 20.175], [4.816, 1.667, 16.735], [4.938, -0.343, 24.356], [8.196, 0.836, 20.007], [6.688, 7.673, 22.597], [1.362, 8.88, 20.791], [10.175, 4.949, 22.399], [6.985, 2.558, 19.832], [10.098, -0.386, 20.242], [10.187, 2.424, 22.597], [3.188, 0.95, 23.983], [9.636, 8.139, 17.199], [4.937, 4.906, 24.355], [6.474, 7.495, 19.185], [8.472, 3.546, 20.763], [8.342, 6.166, 20.657], [2.751, 9.629, 11.43], [7.149, 2.077, 17.781], [8.614, 7.462, 12.964], [8.406, 4.71, 16.894], [6.922, 0.867, 15.622], [3.298, 9.776, 16.579], [1.011, 4.247, 15.923], [3.922, 4.118, 15.934], [6.436, 3.326, 15.753], [10.416, 4.11, 18.591], [5.185, 3.818, 20.758], [4.436, 7.549, 13.857], [6.492, 8.102, 17.756], [9.961, 2.312, 15.414], [4.918, -0.12, 11.901], [1.862, 2.333, 14.509], [0.934, 2.753, 15.699], [10.884, 6.968, 16.277], [6.003, 7.863, 13.856], [3.62, 8.766, 14.15], [6.274, 1.989, 16.505], [4.165, 6.263, 14.535]]}, "run_times": ["melt and quench of 2 cells with the learned potential PET-MAD, 64 runs (166 atoms): 2,567 to 7,205 s each on 4 vCPUs (AMD EPYC, Intel Xeon).", "r²SCAN relaxation, 128 runs (166 atoms): 124 to 1,775 s each on 16 vCPUs (AMD EPYC, Intel Xeon).", "HSE06 single point, 4 runs (166 atoms): 391 to 830 s each on 16 vCPUs (AMD EPYC)."]}